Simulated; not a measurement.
{"formula": "Tl3SnBr6", "space_group": "R-3", "property": "orbital make-up of the electronic states", "method": {"name": "r²SCAN+rVV10, with Löwdin's projections of the states", "program": "our DFT code", "known_error": "In our tests on 61 crystals, our DFT code and VASP agreed within 0.05 eV on a centre and 1 point on a share nine times in ten, but another choice of orbitals often changes a share by 10 to 60% of itself, and typically moves a centre by 0.1 eV, or by 0.3 for an early metal's d and 0.7 for a metal's p."}, "notes": ["Our DFT code projects the states on free atoms' orbitals, made orthogonal by Löwdin's method, and our own script averages over energy, so counts and shares are approximate.", "A shell's centre is the mean energy of the middle 80% of its filled states, over all its element's atoms, and its marks are the means around their 10% and 90% points. Its count includes its share of the bonds, so a formally empty shell has one too.", "Energies are from the valence-band top, and states are counted down to −17 eV. A shell may have gaps between its marks, so its centre is a mean and needn't be a level. Weight in a distant band can pull a mark far out, and the centre too.", "The shares of the highest filled and the lowest empty state are means over any states that are degenerate with them. Those within 0.3 eV can differ, since a flatter band nearby can outweigh that state.", "The rest of the states lies in shells that aren't named, such as most elements' outer s, or in no orbital, as between the atoms.", "These states are calculated without spin–orbit coupling, which would split Br 4p, Sn 5p and Tl 6p.", "The remaining notes are on the crystal's structure and ground state.", "Without spin–orbit coupling, the gap in r²SCAN+rVV10 of a halide of Tl or Pb is typically about 10% too narrow."], "values": {"filled_shells": {"Tl 6s": {"electrons_per_atom": 1.9, "centre_eV": -4.56, "lower_mark_eV": -5.8, "upper_mark_eV": -1.5}, "Tl 6p": {"electrons_per_atom": 0.8, "centre_eV": null, "lower_mark_eV": null, "upper_mark_eV": -1.8}, "Sn 5s": {"electrons_per_atom": 1.6, "centre_eV": -6.41, "lower_mark_eV": -11.5, "upper_mark_eV": -0.2}, "Sn 5p": {"electrons_per_atom": 1.7, "centre_eV": null, "lower_mark_eV": null, "upper_mark_eV": -2.9}, "Br 4p": {"electrons_per_atom": 5.3, "centre_eV": -2.77, "lower_mark_eV": -4.9, "upper_mark_eV": -1.6}}, "shares_within_0.3_eV_of_the_valence_band_top_percent": {"Br 4p": 62, "Sn 5s": 29, "Tl 6p": 5, "Tl 6s": 1, "the rest": 2}, "shares_within_0.3_eV_of_the_conduction_band_bottom_percent": {"Br 4p": 57, "Sn 5s": 37, "Tl 6p": 2, "the rest": 4}, "shares_of_the_highest_filled_state_percent": {"Br 4p": 63, "Sn 5s": 27, "Tl 6p": 9, "Tl 6s": 1, "the rest": 1}, "shares_of_the_lowest_empty_state_percent": {"Br 4p": 55, "Sn 5s": 38, "Tl 6p": 3, "the rest": 4}}, "structure": {"cell": {"a": 12.993, "c": 14.531}, "sites": [["Tl", "18f", 0.0558, 0.2576, 0.2236], ["Sn", "3a", 0, 0, 0], ["Sn", "3b", 0, 0, 0.5], ["Br", "18f", 0.0458, 0.2021, 0.8832], ["Br", "18f", 0.084, 0.1911, 0.604]], "relaxed_in": "r²SCAN+rVV10", "starting_structure": "a calculated one from the Alexandria database"}, "ground_state": {"method": "r²SCAN+rVV10", "program": "our DFT code", "energy_above_hull_meV_per_atom": 64, "magnetic_order": "none"}, "notes_on_the_results": {"notes": ["Part of Tl 6p lies far down, among the s bands, which pull its lower mark down to −15.1 eV, and can pull its centre too, which comes out at −4.79 eV, so neither is given as a value.", "Part of Sn 5p lies far down, among the s bands, which pull its lower mark down to −15.5 eV, and can pull its centre too, which comes out at −6.22 eV, so neither is given as a value."]}, "run_times": {"this_property": ["Our DFT code, r²SCAN+rVV10 single point with density of states (20 atoms, 4×4×4 k-mesh, 7×7×7 k-mesh for the density of states): 1.8 min on 16 vCPUs (Intel Xeon)."]}}